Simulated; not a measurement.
{"material": "monolayer WSi₂N₄ on Ti(0001)", "family": "contacts to monolayer semiconductors", "design": {"channel": "WSi2N4", "contact": "Ti", "face": null}, "system": "monolayer WSi₂N₄ on Ti(0001)", "channel": "WSi₂N₄", "contact": "Ti", "contact_structure": "hcp", "contact_face": "(0001)", "method": "One unstrained sheet on a slab of the contact, relaxed in r²SCAN+rVV10 by our DFT code, with 0.1 eV of Gaussian smearing, from a structure that the learned potential PET-MAD had chosen and relaxed. The free sheet's HSE06 band edges, with spin–orbit shifts from r²SCAN in VASP, are placed by the electrostatic potential at the sheet's innermost atoms. The values are the cells' weighted mean.", "check_against_measurements": {"summary": "Against published spectra of 18 monolayers on clean conductors (such as those of Bruix et al.), hole barriers were 0.20 eV off (root mean square, and 0.64 at worst), and the change from one channel to another 0.13 eV off, while three monolayer transistors' electron barriers (Xing et al. and Liu et al.) were 0.16 to 0.63 eV under the calculated ones. The change from one contact to another is much less sure: in those spectra it was 0.23 eV off, no better than predicting no change (0.20), and in devices, mostly of thicker flakes that were calculated as one sheet, it was 0.34 eV off against 0.42, a gain that rests on one laboratory's series, with only 5 of 14 large calculated changes measured at half their size or more. One more measured contact gave no result, as its relaxation didn't settle. A later comparison, with one spectrum each of MoSSe, WSSe, PtTe₂, phosphorene, arsenene and PbI₂ (such as that of Sakano et al.), was worse: their hole barriers were 0.38 eV off (0.73 for phosphorene), and a change of channel 0.41 eV, against 0.73 for predicting none. Beyond those, only the dichalcogenides of Mo and W, PtSe₂, InSe and GaSe were compared. The other properties, the metallic compounds and most of the other contacts weren't.", "properties": {"electron barrier": {"bar": "missed, with an error of 0.23 eV in a change of contact in spectra, against 0.20 for predicting no change, though it met the bar in devices and, over all the spectra, for a change of channel", "least_change_taken_as_resolved": "0.45 eV"}, "hole barrier": {"bar": "missed, with an error of 0.23 eV in a change of contact in spectra, against 0.20 for predicting no change, though it met the bar in devices and, over all the spectra, for a change of channel", "least_change_taken_as_resolved": "0.45 eV"}}, "failed": {"a barrier's change between two contacts, against spectra": "an error in a change of 0.23 eV, against a bar of 0.40 and 0.20 for predicting no change, though it beat that against devices"}}, "limits": "This is an ideal, clean and static contact to an undoped sheet, unlike a metal that is evaporated straight onto one. The free sheet's edges are moved rigidly, which leaves out the contact's screening of the gap and the mixing of their states. Barriers read from transistors can be far lower. Only pure Fe, Co and Ni have spin, and no charge density wave is looked for, though a contact's free top layer can relax into one. The sheet can shift one thin slab's work function by up to about 0.3 eV.", "caution": "Some of these results are doubtful; see the notes after them.", "definitions": "The electron barrier is the sheet's conduction edge less the Fermi level, and the hole barrier the Fermi level less its valence edge. The spacing is between the two facing planes of atoms. The work of separation parts the two without letting either relax.", "free_sheet": {"structure": "MoSi₂N₄ type (α₁)", "lattice_A": [2.892, 2.892], "ionisation_energy_eV": 5.548, "electron_affinity_eV": 2.854}, "values": {"electron_barrier_eV": 0.777, "hole_barrier_eV": 1.917, "work_function_of_slab_underside_eV": 4.676, "vacuum_level_change_on_adding_sheet_eV": -1.055, "rigid_work_of_separation_J_per_m2": 1.316, "spacing_between_outer_planes_A": 2.243}, "cells": [{"contact_thickness": "4 planes", "contact_strains": [-0.0123, -0.0123], "area_A2": 7.24, "weight": 0.5, "values": {"electron_barrier_eV": 0.788, "hole_barrier_eV": 1.906, "work_function_of_slab_underside_eV": 4.66, "vacuum_level_change_on_adding_sheet_eV": -1.026, "rigid_work_of_separation_J_per_m2": 1.27, "spacing_between_outer_planes_A": 2.253}, "largest_force_eV_per_A": 0.036, "structure_from_learned_potential": {"cell_A": [[2.892, 0.0, 0.0], [-1.446, 2.504, 0.0], [0.0, 0.0, 30.223]], "symbols": ["W", "N", "Si", "N", "N", "Si", "N", "Ti", "Ti", "Ti", "Ti"], "positions_A": [[0.021, 1.662, 19.722], [0.02, 3.331, 20.988], [0.018, 3.327, 22.718], [1.465, 2.493, 23.223], [0.021, 3.332, 18.443], [0.021, 3.329, 16.753], [1.468, 2.494, 16.214], [0.02, -0.013, 13.96], [0.0, 1.67, 11.616], [0.0, 0.0, 9.197], [0.0, 1.67, 7.0]]}, "structure_after_dft": {"cell_A": [[2.892, 0.0, 0.0], [-1.446, 2.504, 0.0], [0.0, 0.0, 30.223]], "symbols": ["W", "N", "Si", "N", "N", "Si", "N", "Ti", "Ti", "Ti", "Ti"], "positions_A": [[-0.007, 1.645, 19.72], [-0.008, 3.314, 20.969], [-0.009, 3.312, 22.704], [1.437, 2.477, 23.197], [-0.006, 3.316, 18.466], [-0.004, 3.32, 16.729], [1.442, 2.485, 16.263], [-0.002, -0.011, 14.01], [0.0, 1.67, 11.7], [0.0, 0.0, 9.273], [0.0, 1.67, 7.098]]}}, {"contact_thickness": "5 planes", "contact_strains": [-0.0123, -0.0123], "area_A2": 7.24, "weight": 0.5, "values": {"electron_barrier_eV": 0.765, "hole_barrier_eV": 1.929, "work_function_of_slab_underside_eV": 4.692, "vacuum_level_change_on_adding_sheet_eV": -1.084, "rigid_work_of_separation_J_per_m2": 1.362, "spacing_between_outer_planes_A": 2.233}, "largest_force_eV_per_A": 0.037, "structure_from_learned_potential": {"cell_A": [[2.892, 0.0, 0.0], [-1.446, 2.504, 0.0], [0.0, 0.0, 32.577]], "symbols": ["W", "N", "Si", "N", "N", "Si", "N", "Ti", "Ti", "Ti", "Ti", "Ti"], "positions_A": [[0.02, 1.66, 22.078], [0.02, 3.329, 23.343], [0.02, 3.328, 25.073], [1.466, 2.494, 25.577], [0.021, 3.33, 20.799], [0.022, 3.33, 19.108], [1.468, 2.495, 18.57], [0.021, -0.013, 16.317], [0.0, 1.67, 13.961], [0.0, 0.0, 11.605], [0.0, 1.67, 9.197], [0.0, 0.0, 7.0]]}, "structure_after_dft": {"cell_A": [[2.892, 0.0, 0.0], [-1.446, 2.504, 0.0], [0.0, 0.0, 32.577]], "symbols": ["W", "N", "Si", "N", "N", "Si", "N", "Ti", "Ti", "Ti", "Ti", "Ti"], "positions_A": [[-0.008, 1.644, 22.072], [-0.008, 3.313, 23.321], [-0.009, 3.311, 25.056], [1.436, 2.476, 25.549], [-0.007, 3.315, 20.818], [-0.005, 3.319, 19.081], [1.441, 2.484, 18.617], [-0.002, -0.013, 16.384], [0.0, 1.67, 14.002], [0.0, 0.0, 11.682], [0.0, 1.67, 9.273], [0.0, 0.0, 7.102]]}}], "notes_on_the_results": {"notes": ["the sheet is chemically bound, by over 1 J/m², so mixed states may lie in its gap, and the barriers only say where the free sheet's edges would lie"]}, "run_times": ["starting structure from the learned potential PET-MAD, 2 runs (11 to 12 atoms): 20 to 21 s each on 16 vCPUs (AMD EPYC).", "r²SCAN+rVV10 relaxation in our DFT code, 2 runs (11 to 12 atoms): 36 to 41 s each on 16 vCPUs (AMD EPYC).", "r²SCAN+rVV10 single point in our DFT code, 2 runs (11 to 12 atoms): 19 to 32 s each on 16 vCPUs (AMD EPYC, Intel Xeon).", "r²SCAN+rVV10 single points on the whole and its two parts in our DFT code, 2 runs (11 to 12 atoms): 19 s each on 16 vCPUs (AMD EPYC)."]}